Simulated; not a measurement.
{"formula": "KNa2HfF8", "space_group": "P2/m", "property": "band gap", "method": {"name": "HSE06, without phonons or spin–orbit coupling, but for the values that name the coupling", "program": "dft", "known_error": "We have no test on such magnets, and in our tests on 44 magnetic insulators of 3d metals HSE06 missed the measured gap by 0.7 eV on average."}, "notes": ["Whether the gap is direct is judged in the zone of the magnetic cell, which is twice as large as the crystal's primitive cell and folds its bands.", "That is with the moments along c, and is only an estimate, since a magnet's band edges may be other states in the two methods.", "The remaining notes are on the crystal's structure and ground state.", "r²SCAN can choose the wrong magnetic order, or give one to a crystal that really has none."], "caution": "The crystal's structure or ground state is in some doubt; see the notes after the results.", "structure": {"cell": {"a": 4.716, "b": 7.47, "c": 5.251, "beta": 90.14}, "sites": [["K", "1a", 0, 0, 0], ["Na", "2l", 0.5, 0.2693, 0.5], ["Hf", "1b", 0, 0.5, 0], ["F", "2m", 0.2093, 0, 0.5309], ["F", "2n", 0.2473, 0.5, 0.689], ["F", "4o", 0.2349, 0.3035, 0.1513]], "relaxed_in": "r²SCAN", "starting_structure": "a calculated one from the Alexandria database"}, "values": {"band_gap_eV": 4.23, "gap_type": "direct", "least_direct_gap_eV": 4.23, "band_gap_with_spin_orbit_eV": 4.23, "sizes_of_the_largest_moments_within_atomic_spheres_μB": {"F": 0.48}}, "ground_state": {"method": "r²SCAN", "program": "dft", "energy_above_hull_meV_per_atom": 50, "band_gap_eV": 2.42, "band_gap_with_spin_orbit_eV": 2.41, "magnetic_order": "antiferromagnetic"}, "notes_on_the_results": {"notes": ["Spin–orbit coupling doesn't change the gap in r²SCAN on this structure, and so is taken not to change HSE06's.", "The remaining notes are on the crystal's structure and ground state.", "Started from a learned potential's guess instead, DFT relaxes the crystal into another form, with space group P2/m and 15.89 Å³ per atom, which is 12 meV per atom lower, and which the energy above the hull doesn't count."]}, "run_times": {"this_property": ["HSE06 single point with band energies (24 atoms, 3×3×3 k-mesh, bands at 7 k-points, spin-polarised): 2.5 min on 16 vCPUs (Intel Xeon)."]}}